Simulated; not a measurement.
{"formula": "Y3Mg3IrPtCu", "space_group": "P-6", "property": "relaxed structure and formation energy", "method": {"name": "r²SCAN", "program": "our DFT code", "known_error": "On alloys and other crystals with few anions or none in our tests, it missed measured formation enthalpies by 0.05 eV per atom and volumes by 1.5% on average. Its competing phases and elements may have used any of our builds. Put on one zero, their energies agreed within 0.13 meV per atom in nine of ten, but about one magnetic run in fifty ended in another state."}, "notes": ["A learned potential took the relaxation's first steps, and DFT finished it. No distortion of lower symmetry was looked for, except any that an order of spins or orbitals brings, so the crystal may be unstable against one.", "The values with spin–orbit coupling rest on a further run, with no atom moved. All the others leave it out. In our tests on six compounds, our DFT code and VASP differed by 0.01 eV per atom on average in the coupling's effect on the formation energy.", "The hull is built from a list of measured and predicted phases of these elements, in the same method. Most of those were relaxed by a learned potential and then loosely by DFT, which in a few left the potential's cell as it was.", "In our tests the cohesive energies of 22 transition metals missed by 0.4 eV per atom on average, and a compound carries its elements' errors in proportion.", "The states at the Fermi level are averaged over about 0.1 eV.", "Our list of phases has no other structure of this formula, so none was compared."], "structure": {"cell": {"a": 7.417, "c": 3.949}, "sites": [["Y", "3j", 0.0786, 0.3246, 0], ["Mg", "3k", 0.4223, 0.3339, 0.5], ["Ir", "1b", 0, 0, 0.5], ["Pt", "1d", "1/3", "2/3", 0.5], ["Cu", "1e", "2/3", "1/3", 0]], "relaxed_in": "r²SCAN", "before_relaxation": {"source": "a calculated one from the Open Quantum Materials Database", "space_group": "P-6", "cell": {"a": 7.428, "c": 3.98}, "sites": [["Y", "3j", 0.0774, 0.3253, 0], ["Mg", "3k", 0.4193, 0.3318, 0.5], ["Ir", "1b", 0, 0, 0.5], ["Pt", "1d", "1/3", "2/3", 0.5], ["Cu", "1e", "2/3", "1/3", 0]]}}, "values": {"formation_energy_eV_per_atom": -0.65, "energy_above_hull_meV_per_atom": 0, "cohesive_energy_eV_per_atom": 4.45, "band_gap_eV": 0.0, "states_at_fermi_level_per_eV_per_atom": 0.76, "unenhanced_sommerfeld_coefficient_mJ_per_K2_per_mol_of_atoms": 1.8, "density_g_per_cm3": 6.98, "volume_Å3_per_atom": 20.9, "magnetic_order": "none", "formation_energy_with_spin_orbit_eV_per_atom": -0.637, "band_gap_with_spin_orbit_eV": 0.0, "states_at_fermi_level_with_spin_orbit_per_eV_per_atom": 0.73, "dimensions_of_bonding": 3, "is_polar": false, "nearest_neighbours_Å": {"Mg–Cu": 2.68, "Mg–Ir": 2.86, "Mg–Pt": 2.86, "Y–Ir": 2.94}, "neighbours": {"Y": "2 Ir at 2.94 Å, 2 Pt at 3.02 Å, 1 Cu at 3.09 Å and 6 Mg (2 at 3.20, 2 at 3.31 and 2 at 3.36 Å)", "Mg": "2 Cu at 2.68 Å, 1 Pt at 2.86 Å, 1 Ir at 2.86 Å, 2 Mg at 3.14 Å and 6 Y (2 at 3.20, 2 at 3.31 and 2 at 3.36 Å)", "Ir": "3 Mg at 2.86 Å and 6 Y at 2.94 Å", "Pt": "3 Mg at 2.86 Å and 6 Y at 3.02 Å", "Cu": "6 Mg at 2.68 Å and 3 Y at 3.09 Å"}, "shortest_distances_of_other_pairs_Å": {"Y–Y": 3.77, "Ir–Ir": 3.95, "Pt–Pt": 3.95, "Cu–Cu": 3.95}, "lowest_mixture_of_other_formulas": [{"formula": "Y3Mg3Ir2Cu", "space_group": "P-62m", "share_of_atoms": 0.5, "formation_energy_eV_per_atom": -0.544, "structure_is_from": "OQMD"}, {"formula": "Y3Mg3Pt2Cu", "space_group": "P-62m", "share_of_atoms": 0.5, "formation_energy_eV_per_atom": -0.747, "structure_is_from": "OQMD"}], "energy_above_that_mixture_meV_per_atom": -4}, "notes_on_the_results": {"notes": ["The formation energy is relative to hcp Y (ferromagnetic in r²SCAN, unlike the real metal; the moments lower that metal by about 40 meV per Y atom), hcp Mg, fcc Ir, fcc Pt and fcc Cu.", "No lower state came from starting with parallel or opposed spins."]}, "run_times": {"relaxation_and_ground_state": ["The learned potential PET-MAD, first guess at the structure, which DFT may not use (9 atoms): 19 s on 4 vCPUs (AMD EPYC).", "Our DFT code, r²SCAN single point, 9 runs (9 atoms): from 12 s (225 k-points, light settings) to 30 s (588 k-points) on 4 vCPUs (AMD EPYC), summing to 2.9 min.", "Our DFT code, r²SCAN single point, 5 runs (spin-polarised, light settings): from 14 s (9 atoms, 225 k-points) to 50 s (18 atoms, 180 k-points) on 16 vCPUs (AMD EPYC), summing to 2.6 min.", "Our DFT code, r²SCAN relaxation, 2 runs (9 atoms, 5 steps): 11 s (250 k-points) and 21 s (588 k-points) on 16 vCPUs (AMD EPYC).", "Our DFT code, r²SCAN single point with band energies (9 atoms, 270 k-points, bands at 152 k-points): 11 s on 16 vCPUs (AMD EPYC).", "Our DFT code, r²SCAN single point with density of states (9 atoms, 128 k-points, 1,024-point k-mesh for the density of states): 25 s on 4 vCPUs (AMD EPYC).", "Our DFT code, r²SCAN+SOC single point with density of states (9 atoms, 128 k-points, 1,024-point k-mesh for the density of states): 22 s on 16 vCPUs (AMD EPYC).", "Together these used 73 vCPU-minutes."]}}